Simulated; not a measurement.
{"formula": "CrMn2Pt", "space_group": "P4/mmm", "property": "magnetic moments under pressure", "method": {"name": "r²SCAN, from cells of slightly less and more volume with the shape and atoms relaxed, at 0 K", "program": "dft", "known_error": "In our tests of r²SCAN on three strongly magnetic metals, the net moment's fall with pressure was within 12% of the measured one in two of them, but three times too small in YFe₂, and in 29 crystals whose d ln m/d ln V was 1 or more, another meta-GGA found no magnetic order in half, and typically differed by a factor of two in the rest."}, "notes": ["r²SCAN can give V, Cr or Mn moments that are too large, or that the real metal lacks, and may then make it far too soft. In one test, on ten metals in which a third or more of the atoms were of those elements and had at least 1 μB, three bulk moduli were 24 to 43% below the measured ones, and the rest within 18%.", "The values leave out spin–orbit coupling.", "The remaining notes are on the crystal's structure and ground state.", "r²SCAN can give a metal moments that are too large, or that the real one lacks, and can choose the wrong order.", "r²SCAN's large moments on Mn made several metals' volumes over 5% too large in our tests."], "values": {"log_moment_slope_with_log_volume": 0.67, "hydrostatic_bulk_modulus_GPa": 130}, "structure": {"cell": {"a": 3.944, "c": 3.697}, "sites": [["Cr", "1a", 0, 0, 0], ["Mn", "2e", 0, 0.5, 0.5], ["Pt", "1c", 0.5, 0.5, 0]], "relaxed_in": "r²SCAN", "starting_structure": "a calculated one from the Alexandria database"}, "ground_state": {"method": "r²SCAN", "program": "dft", "energy_above_hull_meV_per_atom": 0, "magnetic_order": "ferrimagnetic"}, "notes_on_the_results": {"notes": ["With 2% less and more volume (steps of 0.02 in ln V), and the shape and atoms relaxed, in the same magnetic order, the pressure changes by +2.71 and −2.47 GPa, which is a bulk modulus of 130 GPa. Each 1% of volume changes a by 0.39% and c by 0.22%.", "The integral of the spin density's size, which is 2.93 μB per atom, changes by −1.38% when squeezed and by +1.31% when stretched, so d ln m/d ln V is 0.67. The net moment changes by −0.049 and +0.048 μB per formula unit."]}, "run_times": {"this_property": ["r²SCAN relaxation in a fixed cell, 7 runs (4 atoms, 3,456 k-points, spin-polarised, 1 step): 10 to 14 s each on 16 vCPUs (AMD EPYC), summing to 87 s."]}}